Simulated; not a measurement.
{"formula": "Zr3Ti2Co3", "space_group": "Cmcm", "property": "altermagnetism and spin splitting", "method": {"name": "r²SCAN", "program": "dft", "known_error": "Its classing of a given order agreed with a second analysis for all 137 antiferromagnets in our tests, so it is as sure as the calculated order and structure."}, "notes": ["The remaining notes are on the crystal's structure and ground state.", "r²SCAN puts the magnetic metals Cr, Fe and Co too low in energy beside many of their compounds, so one that has been made can seem unstable, most of all where that element is among its competing phases.", "r²SCAN can give a metal moments that are too large, or that the real one lacks, and can choose the wrong order."], "structure": {"cell": {"a": 3.338, "b": 11.138, "c": 14.259}, "sites": [["Zr", "4c", 0, 0.157, 0.25], ["Zr", "8f", 0, 0.4539, 0.1284], ["Ti", "8f", 0, 0.2717, 0.5816], ["Co", "4c", 0, 0.8485, 0.25], ["Co", "8f", 0, 0.0985, 0.0342]], "relaxed_in": "r²SCAN", "starting_structure": "a calculated one from the Alexandria database"}, "values": {"is_altermagnet": false, "largest_spin_moment_within_a_sphere_μB": 1.02}, "ground_state": {"method": "r²SCAN", "program": "dft", "energy_above_hull_meV_per_atom": 97, "magnetic_order": "antiferromagnetic"}, "notes_on_the_results": {"notes": ["In the calculated order, spins are parallel out to 7.49 Å, and opposed in all of the Co1–Co1 pairs at 7.64 Å and in all at 7.89 Å. An element's sites are numbered as they come in the structure. The real crystal's pattern can be another.", "It isn't an altermagnet, since an inversion takes one spin's atoms to the other's, which makes the two spins' bands the same at every k-point. None of the orders that were searched is one."]}}